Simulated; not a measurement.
{"formula": "Y2Ni6Ga", "space_group": "C2/m", "property": "optical response and colour of a metal", "method": {"name": "r²SCAN", "program": "dft", "known_error": "In our tests on 21 metals, its reflectance near 633 nm missed the measured one by 4 percentage points in the median, but by 19 to 28 in copper, TiN and AuAl₂, and in an earlier test by 38 in VN."}, "notes": ["The spectrum is that of independent particles, without local fields or spin–orbit coupling. The free electrons' damping isn't calculated, but taken as 0.1 eV. The transitions between bands are smeared by 0.1 eV, and their lifetimes, which would smooth peaks and dips, are left out.", "A reflectance is a flat surface's at normal incidence, and the colour is that of its mirror reflection in daylight. They and ε are means over polarisations. The film is free-standing and has that mean ε, and the sunlight is AM1.5G. The sphere is far smaller than the wavelength, and a value for a range is a mean over photon energy.", "The lowest plasmon is taken as the first energy at which ε₁ rises through zero with an ε₂ under 2, or under 5 if that zero is sharp. The strongest peak of energy loss can lie far higher. Over 8 eV ε₁ often grazes zero, so the plasmon can be many eV wide, and another zero could have counted. Its energy hasn't been tested against measurement."], "structure": {"cell": {"a": 8.915, "b": 5.21, "c": 5.756, "beta": 103.62}, "sites": [["Y", "4i", 0.3573, 0, 0.1625], ["Ni", "4i", 0.1166, 0, 0.6672], ["Ni", "8j", 0.138, 0.2627, 0.3336], ["Ga", "2a", 0, 0, 0]], "relaxed_in": "r²SCAN", "starting_structure": "a calculated one from the Alexandria database"}, "values": {"unscreened_plasma_energy_of_free_electrons_eV": 2.98, "least_unscreened_plasma_energy_over_polarisations_eV": 2.62, "polarisation_of_plasmon_and_onset": "in the direction in which the crystal conducts best", "lowest_plasmon_eV": 13.25, "interband_onset_eV": null, "reflectance_percent": {"450 nm": 52, "550 nm": 54, "633 nm": 58, "650 nm": 59}, "permittivity_at_633_nm": {"ε1": -4.1, "ε2": 18}, "interband_ε2": {"0.5 eV": 78, "0.75 eV": 67, "1 eV": 48, "1.25 eV": 38, "1.5 eV": 27, "2 eV": 18, "3 eV": 13, "5 eV": 6.7}, "plasmonic_quality_−ε1/ε2_at_633_nm": 0.23, "colour_CIELAB": {"L*": 79, "a*": 2, "b*": 3, "C*": 3}, "sunlight_absorbed_by_an_opaque_piece_percent": 39, "daylight_through_a_10_nm_film_percent": 26, "width_of_hyperbolic_range_eV": 0.0, "absorption_of_a_small_sphere_in_water_um2_per_um3": {"400 to 700 nm": 16, "700 to 1350 nm": 4.5}, "mean_interband_ε2_from_800_to_2500_nm": 51}, "ground_state": {"method": "r²SCAN", "program": "dft", "energy_above_hull_meV_per_atom": 59, "magnetic_order": "none"}, "notes_on_the_results": {"notes": ["The free electrons' plasma energy is 2.98 eV (3.4 at 31° from c, 2.8 at 17° from a and 2.6 along b). The plasmon is given for light polarised in the direction in which the crystal conducts best. That polarisation's ε₁ first rises through zero at 0.33 eV, but with an ε₂ of 109 that is too damped to count as a plasmon. The lowest zero that is sharp, or has little loss, is the plasmon at 13.25 eV.", "For light polarised in the direction in which the crystal conducts best, the ε₂ of the transitions between bands is already over 1 at 0.3 eV, the lowest energy that is looked at, so no onset is given. A clear window, in which it stays under 1 just above the plasmon, is looked for only where the plasmon lies under 5 eV.", "At 633 nm, by axis, ε is −12 + 17i nearly perpendicular to the ab plane, −0.22 + 16i at 8° from a and −0.13 + 22i along b. Depending on the polarisation, the reflectance runs from 51 to 68%, a contrast of 17 points.", "The absorption of a small sphere of it in water has no strong, clear peak between 0.5 and 5 eV, but rises to 78 μm² per μm³ by 5 eV. The sphere's plasmon needs ε₁ near −3.5 and a small ε₂.", "From 0.60 eV to 1.31 eV, ε₁ is negative for one polarisation and positive for another, and that is the widest of several such stretches. But to count as hyperbolic it has to be larger in size than ε₂ in both, and no such range is 0.05 eV wide. Within that stretch it comes nearest at 0.83 eV, where ε is −20 + 65i at 22° from a and 17 + 53i along b."]}, "run_times": {"this_property": ["r²SCAN single point with independent-particle optics (9 atoms, 525 k-points, 154 bands, k·p interpolation between the k-points): 3.3 min on 4 vCPUs (AMD EPYC)."]}}